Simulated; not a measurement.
{"formula": "Li2Sc2ZrS6", "space_group": "C2/m", "property": "effective masses", "method": {"name": "r²SCAN without spin–orbit coupling or phonons, as the bare bands' conductivity masses, averaged over each edge's carriers at 300 K", "program": "The DFT code and BoltzTraP2 26.3.1", "known_error": "In our tests against HSE06 with spin–orbit coupling, r²SCAN's mean masses were 8% off for the electrons of 12 semiconductors and 13% off for the holes of nine, which were mostly too light."}, "notes": ["A carrier's mass is the harmonic mean over directions.", "The distance to the next band is the least at one k-point, among the states within 0.1 eV of the edge.", "Coordinates of k are in the reciprocal axes of the conventional cell.", "The remaining notes are on the crystal's structure and ground state.", "The gap in r²SCAN is typically 20 to 30% too narrow, by our tests."], "values": {"electron_mass_mₑ": 0.63, "electron_masses_by_direction_mₑ": {"at 5° from a": 0.51, "along b": 0.58, "at 5° from the normal to the ab plane": 0.91}, "electron_density_of_states_mass_mₑ": 1.6, "effective_density_of_conduction_states_at_300_K_per_cm3": 4.9e+19, "conduction_bottom_at": "zone-boundary point k = (0.5, 0.5, −0.5)", "distance_to_the_next_conduction_band_eV": 0.32, "hole_mass_mₑ": 0.75, "hole_masses_by_direction_mₑ": {"along b": 0.62, "along a": 0.63, "normal to the ab plane": 1.3}, "hole_density_of_states_mass_mₑ": 1.9, "effective_density_of_valence_states_at_300_K_per_cm3": 6.8e+19, "valence_top_at": "Γ", "distance_to_the_next_valence_band_eV": 0.0}, "structure": {"cell": {"a": 6.408, "b": 11.059, "c": 6.483, "beta": 109.14}, "sites": [["Li", "4g", 0, 0.167, 0], ["Sc", "4h", 0, 0.334, 0.5], ["Zr", "2c", 0, 0, 0.5], ["S", "4i", 0.2502, 0, 0.2634], ["S", "8j", 0.2421, 0.1673, 0.7363]], "relaxed_in": "r²SCAN", "starting_structure": "a calculated one from the Alexandria database"}, "ground_state": {"method": "r²SCAN", "program": "dft", "energy_above_hull_meV_per_atom": 9, "magnetic_order": "none"}, "notes_on_the_results": {"notes": ["Two bands meet at the valence top, to within 5 meV."]}, "run_times": {"this_property": ["r²SCAN single point with band energies (11 atoms, 36 k-points, bands at 77 k-points): 17 s on 4 vCPUs (Intel Xeon).", "r²SCAN single point with band energies, 4 runs (11 atoms, 36 k-points): from 9 s (bands at 261 k-points) to 17 s (bands at 320 k-points) on 16 vCPUs (Intel Xeon), summing to 49 s.", "BoltzTraP2, band interpolation and Boltzmann transport (11 atoms, 6 bands, 582 irreducible k-points): 5 s on 4 vCPUs (AMD EPYC).", "Together these used 15 vCPU-minutes."]}}